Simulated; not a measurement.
{"film": "amorphous In–Zn oxide (In:Zn = 1:3)", "defect": "one added H", "method": "Plane-wave PAW DFT in VASP 6.6.1, with the potentials In_d, Ga_d_GW, Zn, O and H, at 450 eV, in a periodic amorphous cell of about 72 metal atoms, made self-consistent at the one k-point (¼, ¼, ¼). Each run begins with a rough one in PBEsol, which in a charged cell gives a BRMIX warning, as it starts from neutral atoms. Every run is a single point at a structure that r²SCAN relaxed in our DFT code, in a cell that a learned potential had quenched. A defect's structure is a minimum from a search about one site. It needn't be the lowest there, nor its charge the stable one. The cell has one defect for about 100 O, and a uniform background cancels any charge. Its O are matched to the perfect film's by the least movement, which also names any vacant site, and a distance from the defect is from the nearest of that site and its H. r²SCAN and LAK are meta-GGAs, and HSE06 is a screened hybrid. A shift is a core electron's binding energy, as XPS sees it, less its element's mean in the perfect cell. An initial-state shift has no hole, and is that of the depth of r²SCAN's 1s level, for the metals too. A shift with the hole comes from the cost in total energy of taking an electron from one atom's O 1s, In 3d, Ga 2p or Zn 2p shell and out of the cell, while the valence electrons relax, without spin, and the atoms and the other core electrons are held. That cost less the 1s level's depth is set against its mean over eight O, or two atoms of that metal, drawn at random from the perfect cell, and the difference is added to the initial-state shift. A defect's cell is aligned with the perfect one on the levels of the half of the atoms that lie furthest from the defect. The atoms described are any hydroxyl's O, the nearest metal to any H on metal and, where electrons are trapped, the nearby metal or pair of metals whose spheres gain most s electrons in r²SCAN. Beside an H, those must also match the metals that hold the electrons in our DFT code. If that leaves no O or no metal, the most changed one is added, which is that within 4 Å whose 1s level the defect moves most, up or down. In, Ga and Zn count as bonded to O within 2.65, 2.35 and 2.5 Å, and to H within 2.45, 2.2 and 2.25, and H to O within 1.3.", "film's_making": "The film is modelled by 7 cubic, periodic and stoichiometric cells of 153 atoms, with no surface and no hydrogen of their own. A learned potential cooled each from a melt, at 30 K/ps from 1,900 to 700 K, at no pressure. Most compositions were cooled more slowly, but those like this one then tend to crystallise. 3 more of this film's cells were dropped for beginning to crystallise. r²SCAN relaxed the cells to zero pressure, though a cube keeps a shear stress of about 1 GPa, and aged them: it put a vacancy (neutral, and +2) or a proton at each O, or a hydride beside each metal atom, relaxed, undid that and relaxed again, and kept any form that was over 0.04 eV lower with no O–O or metal–metal bond. A wider search can still find lower ones. A sputtered or ALD film isn't made so, and its structure may differ.", "known_errors": "An initial-state shift can have the wrong sign beside a defect: in our first 450 or so defects, r²SCAN's hole added 0.4 to 1.0 eV at a hydroxyl, and took 0.3 to 1.0 eV from a metal with trapped electrons, 0.2 ± 0.1 from a hydride's metal and 0.1 ± 0.2 from an O beside a vacancy. Beside a charged defect that was alone, with no free carriers, the shifts would be roughly 0.2 eV higher for each positive charge and lower for each negative one, which can be 100% of them, and that isn't added. The few drawn atoms leave the zero of the shifts with a hole unsure by about 0.04 eV, or 8% of a shift of 0.5 eV. In five defects' cells, a cutoff of 600 eV or four k-points moved r²SCAN's shifts by at most 0.01 eV, or 2% of their mean size. Between gases, such shifts were within about 5% of those of PySCF with all electrons, though each metal had only two or three gases. No larger cell was tried, and no second code has repeated a film.", "lab_check": "Against hydroxyls' measured O 1s shifts in eight crystalline hydroxides and oxyhydroxides, r²SCAN's were 14% (0.16 eV) off on average, mostly too small, which passes our bar of 25%. LAK's and HSE06's were 12% off. In amorphous InGaZnO₄, ZnGa₂O₄ and ZnAl₂O₄, seven separations of O 1s from a metal's line, less the same in that metal's own oxide, were 92% (0.23 eV) off in r²SCAN, which misses that bar, though the sources themselves scatter by 0.1 to 0.3 eV. The shifts of metal–metal bonds in GaSe and InSe had the right sign and were 33% too small, but are too few for a test. No shift at a vacancy or a hydride was checked.", "series": "XPS shifts: added H atoms in amorphous In–Zn oxide (In:Zn = 1:3)", "cell": {"name": "cell 2, site 122", "atoms_with_no_defect": "In18 Zn54 O81", "side_Å": 12.27, "film's_density_g/cm³": 6.03}, "charge": "−1", "hydrogen_is": "H on metal", "atoms_within_4_Å_of_the_defect_or_described_below,_by_their_numbers_in_this_cell,_xyz_in_Å": "H 153: 0.00 0.00 0.00; Zn 28: -1.58 0.00 0.64; Zn 59: 0.95 -0.67 -1.27; O 145: 2.30 0.35 0.23; O 139: -2.27 -0.60 -1.16; In 1: 1.33 0.40 2.24; O 129: -1.46 2.22 -0.09; O 114: -0.74 0.13 2.61; O 103: 0.05 -2.50 -1.12; Zn 62: -0.34 -2.65 0.81; O 122: 1.32 -1.86 1.62; O 76: 0.06 0.10 -2.90; Zn 67: -1.69 0.80 -2.36; In 4: 1.91 2.34 -0.37; O 135: -2.11 -1.97 1.26; O 111: 1.03 2.46 1.68; Zn 39: -0.85 2.94 1.64; Zn 66: 2.89 -1.91 0.36; Zn 52: -1.76 -2.31 -1.98; O 138: 2.81 -1.38 -1.73; Zn 25: -1.73 -1.59 3.11; O 75: -3.79 0.44 0.92; O 143: 2.60 1.82 -2.43; Zn 55: -3.37 2.15 0.10", "about_this_form": ["This form came from a search for H on metal, which usually isn't the lowest at this charge: in r²SCAN a hydroxyl beside a metal–metal bond is often lower.", "The film doesn't go back once this defect is undone, so its changes include a lasting rearrangement."], "atoms": [{"line": "O 1s of atom 145", "is": "the most changed O within 4 Å", "neighbours_(and_how_many_O_each_metal_has)": "In at 2.11 Å (5 O), In at 2.16 Å (6 O), In at 2.23 Å (6 O), Zn at 2.26 Å (4 O), Zn at 2.34 Å (5 O)", "from_the_defect_Å": 2.33, "in_the_perfect_film": "Zn at 1.99 Å (4 O), In at 2.10 Å (5 O), In at 2.25 Å (6 O), In at 2.38 Å (6 O)", "moved_from_there_Å": 0.34, "initial-state_shift_in_r²SCAN_eV": -0.35, "of_which_the_change_from_the_perfect_film_eV": -0.31, "shift_with_the_hole_eV": {"r²SCAN": -0.48, "LAK": -0.53, "HSE06": -0.47}}, {"line": "Zn 2p of atom 28", "is": "the nearest metal to an H on metal", "neighbours": "O at 2.01, 2.13, 2.15, 2.26 and 2.34 Å; H at 1.71 Å; nearest metal Zn at 2.82 Å", "from_the_defect_Å": 1.71, "in_the_perfect_film": "O at 2.01, 2.05, 2.05, 2.08 and 2.15 Å; nearest metal Zn at 2.74 Å", "moved_from_there_Å": 0.3, "initial-state_shift_in_r²SCAN_eV": -0.11, "of_which_the_change_from_the_perfect_film_eV": 0.27, "shift_with_the_hole_eV": {"r²SCAN": -0.2, "LAK": -0.19, "HSE06": -0.27}}], "other_atoms_within_4_Å": {"columns": "the atom (and its neighbours), its distance from the defect in Å, its initial-state shift in r²SCAN, and the change in that from the perfect film, in eV", "rows": ["Zn 59 (4 O and 1 H, was 4 O) 1.72 0.08 0.15", "O 139 (Zn4) 2.62 -0.73 -0.03", "In 1 (6 O) 2.64 0.14 0.03", "O 129 (Zn4) 2.66 -0.38 -0.02", "O 114 (In2Zn2) 2.72 -0.06 -0.09", "O 103 (Zn4) 2.74 0.04 -0.27", "Zn 62 (4 O) 2.79 0.11 -0.09", "O 122 (In2Zn2) 2.80 0.23 -0.13", "O 76 (Zn4) 2.90 0.03 -0.08", "Zn 67 (4 O, was 5 O) 3.01 -0.28 0.02", "In 4 (5 O) 3.04 -0.32 0.11", "O 135 (InZn3) 3.15 -0.49 -0.06", "O 111 (In2Zn2) 3.15 -0.24 0.05", "Zn 39 (4 O) 3.48 -0.49 0.01", "Zn 66 (5 O, was 3 O) 3.49 -0.07 -0.49", "Zn 52 (4 O) 3.51 -0.36 -0.02", "O 138 (Zn4) 3.58 -0.09 0.17", "Zn 25 (4 O) 3.90 -0.25 -0.12", "O 75 (InZn3) 3.92 0.09 0.08", "O 143 (InZn3) 3.99 0.07 -0.01", "Zn 55 (4 O) 4.00 -0.28 -0.09"]}, "initial-state_shifts_in_r²SCAN_of_the_cell's_81_O": {"mean_change_from_the_perfect_film_of_the_12_within_4_Å_eV": -0.06, "greatest_eV": {"here": 0.56, "at_the_same_sites_in_the_perfect_film": 0.61}, "number_over_+0.8_eV": {"here": 0, "at_the_same_sites_in_the_perfect_film": 0}}, "rough_addition_to_the_shifts_beside_the_defect_if_it_were_alone,_with_no_background_or_free_carriers,_as_a_point_charge_in_the_film's_calculated_static_permittivity_eV": -0.2, "mean_seconds_for_one_hole_on_16_vCPUs,_with_the_last_two_starting_from_r²SCAN's_orbitals": {"the start in PBEsol": 174, "r²SCAN": 300, "LAK": 452, "HSE06": 1651}, "run_times": ["r²SCAN ground state, with core levels and field gradients, in VASP, 2 runs (153 to 154 atoms): 330 to 1,181 s each on 16 vCPUs (AMD EPYC, Intel Xeon).", "single points with a core hole in r²SCAN, then LAK, then HSE06, in VASP, 2 runs (154 atoms): 2,477 to 2,682 s each on 16 vCPUs (AMD EPYC, Intel Xeon).", "LAK ground state, with core levels and field gradients, in VASP (154 atoms): 655 s on 16 vCPUs (AMD EPYC).", "HSE06 ground state, with core levels and field gradients, in VASP (154 atoms): 2,154 s on 16 vCPUs (AMD EPYC)."]}